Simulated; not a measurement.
{"formula": "Sc3O4I", "space_group": "Cmcm", "property": "refractive index and optical absorption", "method": {"name": "r²SCAN by independent particles, moved to HSE06's gap, without excitons, local fields, phonons or spin–orbit coupling", "program": "dft", "known_error": "In our tests on 54 crystals with direct gaps over 1.2 eV, it missed the refractive index measured below the gap by 3% on average, while Abbe numbers were about a quarter too high, and absorption near the edge was often only half the measured."}, "notes": ["If p, d or f levels of I form a band edge, spin–orbit coupling mixes them, which can brighten a weak or forbidden transition, though not one that parity forbids, and can shrink the spread between polarisations.", "The remaining notes are on the crystal's structure and ground state.", "The gap in r²SCAN is typically 20 to 30% too narrow, by our tests.", "With spin–orbit coupling a gap in r²SCAN is usually too narrow, so it needn't be nearer the real one than the gap without."], "caution": "Some of these results are doubtful; see the notes after them.", "values": {"refractive_index_at_long_wavelengths": 2.16, "electronic_permittivity": 4.68, "refractive_index_at_589_nm": 2.22, "refractive_index_at_589_nm_by_polarisation": {"along a": 2.24, "along b": 2.22, "along c": 2.21}, "birefringence_at_long_wavelengths": 0.028, "birefringence_at_589_nm": 0.033, "abbe_number": 27, "onset_of_direct_absorption_at_1_per_μm_eV": 4.98, "onset_above_band_gap_eV": 0.24, "onset_of_direct_absorption_at_10_per_μm_eV": 5.22, "direct_absorption_at_589_nm_per_μm": 0, "efficiency_of_an_ideal_solar_cell_0.5_μm_thick_by_direct_absorption_percent": 0.0}, "structure": {"cell": {"a": 3.894, "b": 11.125, "c": 10.825}, "sites": [["Sc", "4c", 0, 0.3895, 0.25], ["Sc", "8f", 0, 0.302, 0.6065], ["O", "4c", 0, 0.5763, 0.25], ["O", "4c", 0, 0.8224, 0.25], ["O", "8f", 0, 0.2734, 0.092], ["I", "4a", 0, 0, 0]], "relaxed_in": "r²SCAN", "starting_structure": "a guess, made by putting other elements into a structure that a learned potential had relaxed, and scaling its cell"}, "ground_state": {"method": "r²SCAN", "program": "dft", "energy_above_hull_meV_per_atom": 77, "magnetic_order": "none"}, "notes_on_the_results": {"notes": ["Every transition is moved up by 0.93 eV, which makes the least direct gap 4.79 eV, as in HSE06. The band gap in HSE06 is 4.74 eV, and without phonons nothing is absorbed between the two.", "The transition across r²SCAN's least direct gap, at Γ, is weak: its Kane energy 2|p|²/m is 0.06 eV, as a mean over polarisations (0.00 along a, 0.00 along b and 0.17 along c). That is summed over the 2 transitions within about 0.03 eV of the lowest. The first transition at that point whose mean Kane energy is 1 eV or more lies 0.51 eV higher.", "Some polarisation reaches 1 per μm at 4.96 eV, and at 5.15 eV all of them do, a spread of 0.20 eV. By axis, it is first reached at 4.96 eV along a, 5.03 eV along b and 5.15 eV along c.", "Up to 12 eV, the mean ε₂, smoothed by 0.1 eV, has peaks of 7.3 at 7.0 eV, 6.7 at 8.0 eV and 6.8 at 9.9 eV.", "Spin–orbit coupling, which is left out, narrows the least direct gap by 0.24 eV, and may move the onsets by as much.", "The onsets share the error of HSE06's gap. In our tests on crystals other than halides to which it gave 4 to 6 eV, HSE06 missed 14 measured band gaps by 0.4 eV on average, nearly always too narrow, and 28 edges of absorption by as much, either way."]}, "run_times": {"this_property": ["HSE06 single point with band energies (16 atoms, 24 k-points, bands at 5 k-points): 20 s on 16 vCPUs (Intel Xeon).", "r²SCAN single point with independent-particle optics (16 atoms, 80 k-points, 40-point k-mesh for the optics, 154 bands, k·p interpolation between the k-points): 2.2 min on 4 vCPUs (Intel Xeon).", "r²SCAN single point with independent-particle optics (16 atoms, 80 k-points, 1 k-point for the optics, 59 empty bands): 25 s on 4 vCPUs (Intel Xeon).", "Together these used 16 vCPU-minutes."]}}